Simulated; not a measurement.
{"formula": "CsRe3O6F10", "space_group": "P-1", "property": "relaxed structure and formation energy", "method": {"name": "r²SCAN", "program": "our DFT code", "known_error": "On oxides and halides in our tests, it missed measured formation enthalpies by 0.07 eV per atom and volumes by 1% on average. Its competing phases and elements may have used any of our builds. Put on one zero, their energies agreed within 0.13 meV per atom in nine of ten, but about one magnetic run in fifty ended in another state."}, "notes": ["The values with spin–orbit coupling rest on a further run, with no atom moved. All the others leave it out. In our tests on six compounds, our DFT code and VASP differed by 0.01 eV per atom on average in the coupling's effect on the formation energy.", "The hull is built from a list of measured and predicted phases of these elements, in the same method. Most of those were relaxed by a learned potential and then loosely by DFT, which in a few left the potential's cell as it was.", "In our tests the cohesive energies of 22 transition metals missed by 0.4 eV per atom on average, and a compound carries its elements' errors in proportion.", "A label such as Re1 counts that element's sites, in the structure's order.", "The formation energy is relative to bcc Cs, hcp Re, O₂ molecules and F₂ molecules.", "Our list of phases has no other structure of this formula, so none was compared.", "The gap of a halide in r²SCAN is typically 25 to 35% too narrow, by our tests.", "With spin–orbit coupling a gap in r²SCAN is usually too narrow, so it needn't be nearer the real one than the gap without."], "caution": "Some of these results are doubtful; see the notes after them.", "values": {"formation_energy_eV_per_atom": -2.293, "energy_above_hull_meV_per_atom": 0, "cohesive_energy_eV_per_atom": 4.75, "band_gap_eV": 3.73, "gap_is_direct": true, "least_direct_gap_eV": 3.73, "density_g_per_cm3": 4.83, "volume_Å3_per_atom": 16.82, "magnetic_order": "none", "formation_energy_with_spin_orbit_eV_per_atom": -2.28, "band_gap_with_spin_orbit_eV": 3.62, "least_direct_gap_with_spin_orbit_eV": 3.62, "dimensions_of_bonding": 3, "is_polar": false, "nearest_neighbours_Å": {"Re–O": 1.67, "Re–F": 1.85, "Cs–F": 3.11}, "neighbours": {"Cs": "10 F at 3.11 to 3.30 Å and 2 O at 3.51 and 3.52 Å [1 more F at 3.71 Å]", "Re1": "2 O at 1.67 and 1.68 Å (103° apart) and 4 F (2 at 1.85, 1 at 2.06 and 1 at 2.08 Å) [ReO₂F₄ octahedron, uneven bonds, angles 76 to 103°]", "Re2 and Re3": "2 O at 1.67 to 1.69 Å and 4 F (3 at 1.85 to 1.93 and 1 at 2.18 to 2.23 Å) [ReO₂F₄ octahedron, uneven bonds, angles 75 to 103°]", "O1 and O4": "1 Re at 1.68 to 1.69 Å and 1 Cs at 3.51 to 3.52 Å", "O2, O3, O5 and O6": "1 Re at 1.67 to 1.69 Å", "F1, F2, F8, F9 and F10": "1 Re at 1.85 to 1.87 Å and 1 Cs at 3.11 to 3.30 Å", "F3": "1 Re at 1.85 Å", "F4 and F6": "1 Re at 1.93 Å and 2 Cs at 3.14 to 3.17 Å", "F5": "2 Re at 2.08 and 2.23 Å (139° apart) and 1 Cs at 3.21 Å", "F7": "2 Re at 2.06 and 2.18 Å (175° apart)"}, "lowest_mixture_of_other_formulas": [{"formula": "ReO2F3", "space_group": "P2_1/c", "share_of_atoms": 0.6, "formation_energy_eV_per_atom": -2.148, "structure_is_from": "the Materials Project"}, {"formula": "CsReO2F4", "space_group": "P2_1/c", "share_of_atoms": 0.4, "formation_energy_eV_per_atom": -2.477, "structure_is_by_analogy": true}], "energy_above_that_mixture_meV_per_atom": -13}, "structure": {"cell": {"a": 7.232, "b": 9.898, "c": 10.39, "alpha": 114.92, "beta": 90.87, "gamma": 93.17}, "sites": [["Cs", "2i", 0.1884, 0.2106, 0.1201], ["Re", "2i", 0.2389, 0.4777, 0.6703], ["Re", "2i", 0.2605, 0.7216, 0.1175], ["Re", "2i", 0.2821, 0.8699, 0.6384], ["O", "2i", 0.2255, 0.4113, 0.4924], ["O", "2i", 0.2664, 0.8322, 0.2919], ["O", "2i", 0.2955, 0.3294, 0.6969], ["O", "2i", 0.3133, 0.5544, 0.1108], ["O", "2i", 0.355, 0.0186, 0.6111], ["O", "2i", 0.3843, 0.7276, 0.5108], ["F", "2i", -0.006, 0.3265, 0.9093], ["F", "2i", 0.013, 0.5348, 0.3023], ["F", "2i", 0.0517, 0.8301, 0.5449], ["F", "2i", 0.1358, 0.9668, 0.8023], ["F", "2i", 0.1693, 0.6865, 0.6914], ["F", "2i", 0.1957, 0.8701, 0.0525], ["F", "2i", 0.239, 0.6017, 0.8871], ["F", "2i", 0.4582, 0.8912, 0.7804], ["F", "2i", 0.4739, 0.5722, 0.6994], ["F", "2i", 0.5023, 0.2284, 0.9226]], "relaxed_in": "r²SCAN", "before_relaxation": {"source": "a measured one from the Crystallography Open Database", "space_group": "P-1", "cell": {"a": 7.011, "b": 9.773, "c": 10.331, "alpha": 113.73, "beta": 91.05, "gamma": 92.42}, "sites": [["Cs", "2i", 0.1957, 0.2024, 0.1197], ["Re", "2i", 0.2405, 0.4829, 0.6718], ["Re", "2i", 0.262, 0.7206, 0.1121], ["Re", "2i", 0.2691, 0.8757, 0.6313], ["O", "2i", 0.2175, 0.4218, 0.4935], ["O", "2i", 0.2611, 0.8377, 0.2836], ["O", "2i", 0.2953, 0.3282, 0.6954], ["O", "2i", 0.3136, 0.5538, 0.1146], ["O", "2i", 0.3332, 0.0224, 0.5947], ["O", "2i", 0.376, 0.7316, 0.5019], ["F", "2i", 0.0006, 0.3256, 0.918], ["F", "2i", 0.0169, 0.5258, 0.2949], ["F", "2i", 0.0303, 0.8337, 0.5427], ["F", "2i", 0.1277, 0.9759, 0.796], ["F", "2i", 0.1697, 0.6934, 0.6926], ["F", "2i", 0.2012, 0.8706, 0.0421], ["F", "2i", 0.2496, 0.601, 0.8858], ["F", "2i", 0.4615, 0.8985, 0.7665], ["F", "2i", 0.4839, 0.5725, 0.6942], ["F", "2i", 0.4907, 0.2322, 0.9218]]}}, "measured": ["Measured at 155 K: a = 7.011 Å, b = 9.773 Å, c = 10.331 Å, α = 113.73°, β = 91.05° and γ = 92.42° (Inorganic Chemistry, 1999; COD 4322026). The relaxed volume is 4.0% larger. In the measured cell, the relaxed fractional coordinates put every atom within 0.25 Å of its measured place."], "notes_on_the_results": {"notes": ["DFT reaches this structure both by itself and after a learned potential has taken the relaxation's first steps. No distortion of lower symmetry was looked for, except any that an order of spins or orbitals brings, so the crystal may be unstable against one.", "Through its 2 O and 4 F, Re1 shares corners with 2 Re (Re–F–Re 139 to 175°). Through their 2 O and 4 F, Re2 and Re3 each share a corner with 1 Re (Re–F–Re 139 to 175°). That count leaves out Cs.", "The relaxed crystal is itself among the listed phases, one from the Materials Project, and the Materials Project or the COD lists a sample in its space group.", "No moments survive from a start with parallel spins.", "The band gap is direct, at the zone-boundary point k = (0, 0.5, −0.5). The conduction bands are as low at the zone-boundary point k = (0.5, 0, 0), to within 0.01 eV. Here k is in the reciprocal axes of the conventional cell.", "Its band edges weren't searched for again with spin–orbit coupling, so its gap with that may be too wide."]}, "run_times": {"relaxation_and_ground_state": ["The learned potential PET-MAD, first guess at the structure, which DFT may not use (40 atoms): 24 s on 4 vCPUs (AMD EPYC).", "Our DFT code, r²SCAN single point, 4 runs (40 atoms): from 8 s (12 k-points) to 26 s (60 k-points) on 16 vCPUs (AMD EPYC), summing to 72 s.", "Our DFT code, r²SCAN relaxation, 3 runs (40 atoms): from 15 s (12 k-points, 6 steps) to 42 s (24 k-points, 9 steps) on 16 vCPUs (AMD EPYC), summing to 86 s.", "Our DFT code, r²SCAN single point with band energies, 2 runs (40 atoms, 24 k-points): 19 s (bands at 31 k-points) and 26 s (bands at 65 k-points) on 16 vCPUs (AMD EPYC).", "Our DFT code, r²SCAN+SOC single point with band energies (40 atoms, 12 k-points, bands at 12 k-points): 32 s on 16 vCPUs (AMD EPYC).", "Together these used 64 vCPU-minutes."]}}